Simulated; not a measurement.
{"formula": "CeMnSi2", "space_group": "Cmcm", "property": "magnetic ground state among collinear orders", "method": {"name": "r²SCAN", "program": "dft", "known_error": "On compounds of Ce, Yb and the actinides in our tests, it told rightly whether a magnet has a net moment or is an antiferromagnet in 29 of 41, and gave moments to 30 of 43 that have no magnetic order."}, "notes": ["The moments are spins alone, and a site's is that within a sphere whose radius is about 0.4 of its atom's shortest bond.", "r²SCAN leaves the 4f electron of trivalent Ce at the Fermi level, which can make an insulator a metal. A partly filled 4f shell has several states in r²SCAN, and a calculation can end in one that is up to 0.1 eV per atom above the lowest.", "r²SCAN can give a metal moments that are too large, or that the real one lacks, and can choose the wrong order.", "The moment on Ce is the spin alone, without the orbital moment, which opposes the spin and is usually larger."], "caution": "Some of these results are doubtful; see the notes after them.", "structure": {"cell": {"a": 4.15, "b": 17.548, "c": 4.099}, "sites": [["Ce", "4c", 0, 0.0989, 0.25], ["Mn", "4c", 0, 0.7503, 0.25], ["Si", "4c", 0, 0.329, 0.25], ["Si", "4c", 0, 0.4668, 0.25]], "relaxed_in": "r²SCAN", "starting_structure": "a measured one from the Crystallography Open Database"}, "values": {"magnetic_order": "antiferromagnetic", "kind_of_order_is_decided_in_this_method": true, "net_moment_μB_per_formula_unit": 0.0, "site_moments_μB": {"Ce": [0.83, -0.83], "Mn": [3.41, -3.41]}, "list_of_orders": [{"order": "the ground state's order (spins opposed in all of the Mn–Mn pairs at 2.92 Å, all of the Ce–Ce pairs at 4.03 Å, none of the Ce–Mn pairs at 3.35 Å and all at 3.37 Å)", "energy_meV_per_magnetic_atom": -52}, {"order": "spins opposed in all of the Mn–Mn pairs at 2.92 Å, none of the Ce–Ce pairs at 4.03 Å, none of the Ce–Mn pairs at 3.35 Å and all at 3.37 Å", "energy_meV_per_magnetic_atom": -42}, {"order": "spins opposed in half of the Mn–Mn pairs at 2.92 Å, half of the Ce–Ce pairs at 4.03 Å, half of the Ce–Mn pairs at 3.35 Å and none at 3.37 Å", "energy_meV_per_magnetic_atom": -29}, {"order": "parallel spins", "energy_meV_per_magnetic_atom": 0}, {"order": "Ce opposed to Mn (spins opposed in none of the Mn–Mn pairs at 2.92 Å, none of the Ce–Ce pairs at 4.03 Å, all of the Ce–Mn pairs at 3.35 Å and all at 3.37 Å)", "energy_meV_per_magnetic_atom": 1.4}]}, "measured": ["The measured net moment is 2 μB per formula unit, extrapolated to infinite field, at 4.2 K, by magnetic measurements, on a polycrystal (quoted by Malaman et al., Journal of Magnetism and Magnetic Materials, 1990).", "The measured ordered moment of its Mn atoms is 2.24 ± 0.15 μB, at 2 K, by neutron diffraction (Malaman et al., Journal of Magnetism and Magnetic Materials, 1990).", "A measured moment includes the orbital part, which a calculation without spin–orbit coupling leaves out.", "An ordered moment that is measured by neutrons includes the orbital part, and in an antiferromagnet is lowered by zero-point fluctuations of the spins, while a calculated one is the spin within a sphere.", "Measured: net moment 0.5 μB/atom (extrapolated to infinite field, at 4.2 K, by magnetic measurements, on a polycrystal)."], "ground_state": {"method": "r²SCAN", "program": "dft", "energy_above_hull_meV_per_atom": 0}, "notes_on_the_results": {"notes": ["By their coarse meshes of k-points, the list's energies can be several meV off.", "Mn spins are opposed in all of the Mn–Mn pairs at 2.92 Å and in none at 4.10 Å. Ce spins are opposed in all of the Ce–Ce pairs at 4.03 Å and in none at 4.10 Å.", "This is the lowest state found from 35 collinear starts. The list's distances and energies, per Ce or Mn atom, are from rougher runs with fewer k-points, on one structure close to the final one. With the two compared states relaxed and with the full k-points, this state lies 71 meV per Ce or Mn atom below parallel spins. The list leaves out further states, from −25 up."]}}